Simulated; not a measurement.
{"formula": "Li2FeF6", "space_group": "P4_2/mnm", "property": "band gap", "method": {"name": "HSE06, without phonons or spin–orbit coupling", "program": "dft", "known_error": "In our tests on 44 magnetic insulators of 3d metals, HSE06 missed the measured gap, mostly an edge of absorption, by 0.7 eV on average, and was usually too wide."}, "notes": ["Whether the gap is direct is judged in the zone of the magnetic cell, which is twice as large as the crystal's primitive cell and folds its bands.", "The remaining notes are on the crystal's structure and ground state.", "r²SCAN+U can choose the wrong magnetic order, or give one to a crystal that really has none."], "values": {"band_gap_eV": 2.42, "gap_type": "indirect, but nearly direct", "least_direct_gap_eV": 2.43, "sizes_of_the_largest_moments_within_atomic_spheres_μB": {"Fe": 3.31, "F": 0.13}}, "structure": {"cell": {"a": 4.67, "c": 8.618}, "sites": [["Li", "4e", 0, 0, 0.3467], ["Fe", "2a", 0, 0, 0], ["F", "4f", 0.2933, 0.2933, 0], ["F", "8j", 0.3146, 0.3146, 0.347]], "relaxed_in": "r²SCAN+U (U = 2.5 eV on Fe)", "starting_structure": "a calculated one from the Materials Project"}, "ground_state": {"method": "r²SCAN+U", "program": "dft", "energy_above_hull_meV_per_atom": 0, "band_gap_eV": 0.87, "magnetic_order": "antiferromagnetic"}, "run_times": {"this_property": ["HSE06 single point with band energies (36 atoms, 45 k-points, bands at 9 k-points, spin-polarised): 1.7 min on 32 vCPUs (Intel Xeon)."]}}